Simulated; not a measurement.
{"formula": "BaCuB2O5", "space_group": "C2", "property": "orbital make-up of the electronic states", "method": {"name": "r²SCAN, with Löwdin's projections of the states", "program": "our DFT code", "known_error": "In our tests on 61 crystals, our DFT code and VASP agreed within 0.05 eV on a centre and 1 point on a share nine times in ten, but another choice of orbitals often changes a share by 10 to 60% of itself, and typically moves a centre by 0.1 eV, or by 0.3 for an early metal's d and 0.7 for a metal's p."}, "notes": ["Our DFT code projects the states on free atoms' orbitals, made orthogonal by Löwdin's method, and our own script averages over energy, so counts and shares are approximate.", "A shell's centre is the mean energy of the middle 80% of its filled states, over all its element's atoms, and its marks are the means around their 10% and 90% points. Its count includes its share of the bonds, so a formally empty shell has one too.", "What a shell has below the lowest energy that is counted, as in the 2s bands of N, O and F, is left out, so its count can be short.", "Energies are from the valence-band top, and states are counted down to −12 eV, or −17 for Ba 5p. A shell may have gaps between its marks, so its centre is a mean and needn't be a level. Weight in a distant band can pull a mark far out, and the centre too.", "The shares of the highest filled and the lowest empty state are means over any states that are degenerate with them. Those within 0.3 eV can differ, since a flatter band nearby can outweigh that state.", "The rest of the states lies in shells that aren't named, such as most elements' outer s, or in no orbital, as between the atoms. Most metals' empty p shells aren't projected on, so their neighbours' counts and shares take in part of that weight.", "The empty d shell of Ba is projected on for the shares, and not for the counts.", "The d shell of Ba is wide enough to take in part of the neighbours' states, so its weight in the filled states can be too high.", "These states are calculated without spin–orbit coupling, which would split Ba 5p.", "The remaining notes are on the crystal's structure and ground state.", "r²SCAN can choose the wrong magnetic order, or give one to a crystal that really has none."], "caution": "The crystal's structure or ground state is in some doubt; see the notes after the results.", "structure": {"cell": {"a": 6.471, "b": 9.158, "c": 4.019, "beta": 96.2}, "sites": [["Ba", "2a", 0, 0, 0], ["Cu", "2b", 0, 0.5893, 0.5], ["B", "4c", 0.1796, 0.3042, 0.4052], ["O", "2b", 0, 0.2341, 0.5], ["O", "4c", 0.1865, 0.7243, 0.7557], ["O", "4c", 0.2157, 0.4481, 0.4711]], "relaxed_in": "r²SCAN", "starting_structure": "a measured one from the Crystallography Open Database"}, "values": {"filled_shells": {"Ba 5p": {"electrons_per_atom": 5.9, "centre_eV": -11.11, "lower_mark_eV": -11.3, "upper_mark_eV": -10.0}, "Cu 3d": {"electrons_per_atom": 9.2, "centre_eV": -1.83, "lower_mark_eV": -4.5, "upper_mark_eV": -0.5}, "B 2p": {"electrons_per_atom": 1.1, "centre_eV": -5.36, "lower_mark_eV": -8.1, "upper_mark_eV": -2.7}, "O 2p": {"electrons_per_atom": 5.1, "centre_eV": -3.62, "lower_mark_eV": -7.0, "upper_mark_eV": -1.0}}, "shares_within_0.3_eV_of_the_valence_band_top_percent": {"O 2p": 63, "Cu 3d": 32, "Ba 5d": 1, "B 2p": 1, "the rest": 3}, "shares_within_0.3_eV_of_the_conduction_band_bottom_percent": {"Cu 3d": 62, "O 2p": 30, "B 2p": 2, "Ba 5d": 1, "the rest": 5}, "shares_of_the_highest_filled_state_percent": {"O 2p": 65, "Cu 3d": 30, "B 2p": 1, "Ba 5d": 1, "the rest": 3}, "shares_of_the_lowest_empty_state_percent": {"Cu 3d": 64, "O 2p": 25, "Ba 5d": 4, "B 2p": 1, "the rest": 6}, "other_spins_edge_below_the_valence_band_top_eV": 0.29, "other_spins_edge_above_the_conduction_band_bottom_eV": 2.35, "top_and_bottom_have_opposite_spins": true}, "ground_state": {"method": "r²SCAN", "program": "our DFT code", "energy_above_hull_meV_per_atom": 23, "magnetic_order": "ferromagnetic", "kind_of_order_is_decided_in_this_method": false}, "notes_on_the_results": {"notes": ["The highest energy at which Ba 5p holds most of the states is −10.88 eV, and the next band begins 2.25 eV above that.", "The remaining notes are on the crystal's structure and ground state.", "The magnetic order is undecided, since the lowest states are too close to rank with confidence.", "The gap depends on the order: in r²SCAN and on the same k-points, another state, with opposed spins and no net moment, has a gap that is 0.06 eV wider.", "Without a U, the gap in r²SCAN of a compound with moments on an open d shell can be several times too narrow."]}, "run_times": {"this_property": ["Our DFT code, r²SCAN single point with density of states, 2 runs (9 atoms, 175 k-points, 1,694-point k-mesh for the density of states, spin-polarised): 39 to 45 s each on 16 vCPUs (AMD EPYC).", "Of these, the runs added for the analysis of the shells (methods run: r²SCAN) used 10 vCPU-minutes.", "Of these, the runs added for the analysis of the band edges (methods run: r²SCAN) used 12 vCPU-minutes.", "A calculation may also rest on runs that weren't added for it."]}}